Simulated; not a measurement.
{"formula": "BaGa3Sn", "space_group": "I4mm", "property": "orbital make-up of the electronic states", "method": {"name": "r²SCAN, with Löwdin's projections of the states", "program": "our DFT code", "known_error": "In our tests on 61 crystals, our DFT code and VASP agreed within 0.05 eV on a centre and 1 point on a share nine times in ten, but another choice of orbitals often changes a share by 10 to 60% of itself, and typically moves a centre by 0.1 eV, or by 0.3 for an early metal's d and 0.7 for a metal's p."}, "notes": ["Our DFT code projects the states on free atoms' orbitals, made orthogonal by Löwdin's method, and our own script averages over energy, so counts and shares are approximate.", "A shell's centre is the mean energy of the middle 80% of its filled states, over all its element's atoms, and its marks are the means around their 10% and 90% points. Its count includes its share of the bonds, so a formally empty shell has one too.", "Energies are from the Fermi level, and states are counted down to −17 eV. A shell may have gaps between its marks, so its centre is a mean and needn't be a level. Weight in a distant band can pull a mark far out, and the centre too.", "Densities of states are of both spins, and are converged to about 5%, except beside narrow peaks and in dips. Those at the Fermi level are averaged over about 0.1 eV, so beside a steep edge they take in its tail.", "The rest of the states lies in shells that aren't named, such as most elements' outer s, or in no orbital, as between the atoms. Most metals' empty p shells aren't projected on, so their neighbours' counts and shares take in part of that weight.", "The empty d shell of Ba is projected on for the shares, and not for the counts.", "The d shell of Ba is wide enough to take in part of the neighbours' states, so its weight at the Fermi level can be too high.", "These states are calculated without spin–orbit coupling, which would split Ba 5p and Sn 5p.", "The remaining notes are on the crystal's structure and ground state.", "r²SCAN puts grey tin, the reference for Sn, about 0.1 eV per atom too far below white tin, the metal (against the real difference in Mehl et al., arXiv:2010.07168). So a metal's formation energy can be about 0.1 eV too high for each Sn atom, as our fit to measured intermetallics also finds, with a wide scatter. That changes its energy above the hull only where elemental Sn is a competing phase."], "structure": {"cell": {"a": 4.837, "c": 10.661}, "sites": [["Ba", "2a", 0, 0, 0], ["Ga", "2a", 0, 0, 0.3638], ["Ga", "4b", 0, 0.5, 0.2594], ["Sn", "2a", 0, 0, 0.6224]], "relaxed_in": "r²SCAN", "starting_structure": "a calculated one from the Materials Project"}, "values": {"filled_shells": {"Ba 5p": {"electrons_per_atom": 5.9, "centre_eV": -14.24, "lower_mark_eV": -14.4, "upper_mark_eV": -13.5}, "Ga 4s": {"electrons_per_atom": 1.2, "centre_eV": -6.33, "lower_mark_eV": -9.6, "upper_mark_eV": -2.0}, "Ga 4p": {"electrons_per_atom": 2.2, "centre_eV": -3.49, "lower_mark_eV": -8.9, "upper_mark_eV": -0.8}, "Sn 5s": {"electrons_per_atom": 1.3, "centre_eV": -7.83, "lower_mark_eV": -10.0, "upper_mark_eV": -3.8}, "Sn 5p": {"electrons_per_atom": 2.9, "centre_eV": -3.17, "lower_mark_eV": -7.5, "upper_mark_eV": -1.0}}, "states_at_the_fermi_level_per_eV_per_atom": 0.23, "mean_states_per_eV_per_atom_in_ranges_from_the_fermi_level": {"−1.5 to 0 eV": 0.32, "−0.3 to 0 eV": 0.23, "0 to 0.3 eV": 0.26, "0 to 1.5 eV": 0.45}, "shares_at_the_fermi_level_percent": {"Ga 4p": 50, "Ga 4s": 18, "Ba 5d": 14, "Sn 5p": 12, "Sn 5s": 2, "the rest": 4}, "states_at_the_fermi_level_per_eV_per_atom_of_its_element": {"Ba 5d": 0.16, "Ga 4s": 0.069, "Ga 4p": 0.19, "Sn 5s": 0.02, "Sn 5p": 0.14}}, "ground_state": {"method": "r²SCAN", "program": "our DFT code", "energy_above_hull_meV_per_atom": 18, "magnetic_order": "none"}, "notes_on_the_results": {"notes": ["Within 1.5 eV of the Fermi level the density of states, per eV and atom and averaged over about 0.1 eV, is highest (0.63) at +0.80 eV. Within 1.5 eV of the Fermi level it is lowest (0.21) at −0.10 eV."]}, "run_times": {"this_property": ["Our DFT code, r²SCAN single point with density of states, 2 runs (5 atoms, 8×8×8 k-mesh, 15×15×15 k-mesh for the density of states): 51 to 52 s each on 4 vCPUs (AMD EPYC).", "Of these, the runs added for the analysis of the shells (methods run: r²SCAN) used 3.5 vCPU-minutes.", "Of these, the runs added for the analysis of the Fermi level (methods run: r²SCAN) used 3.4 vCPU-minutes.", "A calculation may also rest on runs that weren't added for it."]}}